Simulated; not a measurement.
{"formula": "MgMn5Cr(PO4)6", "space_group": "P1", "property": "refractive index and optical absorption", "method": {"name": "r²SCAN+U by independent particles, moved to HSE06's gap, without excitons, local fields, phonons or spin–orbit coupling", "program": "dft", "known_error": "We have no test on magnets, and in our tests on 54 other crystals with direct gaps over 1.2 eV, it missed the refractive index measured below the gap by 3% on average."}, "notes": ["In a magnet one shift for all transitions is crude, and those within an ion's own shell, which colour many such crystals, are missing.", "The onsets share the error of HSE06's gap. In our tests on 44 magnetic insulators of 3d metals, HSE06 missed the measured gap, mostly an edge of absorption, by 0.7 eV on average, and was usually too wide.", "Coordinates of k are in the reciprocal axes of the conventional cell.", "The remaining notes are on the crystal's structure and ground state.", "In our tests on oxides, the gap in r²SCAN with a U missed measured ones by 0.5 eV on average, and was about as often too wide as too narrow.", "r²SCAN+U can choose the wrong magnetic order, or give one to a crystal that really has none."], "caution": "The crystal's structure or ground state is in some doubt; see the notes after the results.", "structure": {"cell": {"a": 8.458, "b": 8.223, "c": 8.552, "alpha": 92.51, "beta": 116.14, "gamma": 119.51}, "sites": [["Mg", "1a", 0.0087, 0.0095, 0.017], ["Mn", "1a", 0.1813, 0.4776, 0.2757], ["Mn", "1a", 0.5664, 0.7781, 0.9592], ["Mn", "1a", 0.6131, 0.2894, 0.4896], ["Mn", "1a", 0.8368, 0.0924, 0.5772], ["Mn", "1a", 0.8388, 0.5906, 0.1726], ["Cr", "1a", 0.1809, 0.9841, 0.7724], ["P", "1a", 0.0879, 0.5739, 0.575], ["P", "1a", 0.1222, 0.1045, 0.4013], ["P", "1a", 0.3672, 0.8827, 0.1583], ["P", "1a", 0.4094, 0.3841, 0.0928], ["P", "1a", 0.6876, 0.6807, 0.6811], ["P", "1a", 0.6865, 0.1692, 0.8758], ["O", "1a", 0.0522, 0.0438, 0.5402], ["O", "1a", 0.0909, 0.59, 0.3933], ["O", "1a", 0.0505, 0.7274, 0.6167], ["O", "1a", 0.0617, 0.2491, 0.3416], ["O", "1a", 0.2278, 0.673, 0.1532], ["O", "1a", 0.2806, 0.2482, 0.8944], ["O", "1a", 0.2209, 0.939, 0.0245], ["O", "1a", 0.232, 0.3312, 0.1367], ["O", "1a", 0.2851, 0.5968, 0.7251], ["O", "1a", 0.3592, 0.2004, 0.4866], ["O", "1a", 0.4485, 0.0614, 0.7989], ["O", "1a", 0.5239, 0.9089, 0.1021], ["O", "1a", 0.4989, 0.6556, 0.5169], ["O", "1a", 0.5773, 0.36, 0.2354], ["O", "1a", 0.5102, 0.0245, 0.3605], ["O", "1a", 0.5479, 0.6001, 0.1032], ["O", "1a", 0.6945, 0.6898, 0.8683], ["O", "1a", 0.7382, 0.5328, 0.6561], ["O", "1a", 0.7392, 0.1963, 0.7249], ["O", "1a", 0.7571, 0.0298, 0.9519], ["O", "1a", 0.8213, 0.3635, 0.0329], ["O", "1a", 0.8907, 0.9004, 0.7376], ["O", "1a", 0.8911, 0.3641, 0.5276], ["O", "1a", 0.9935, 0.9188, 0.23]], "relaxed_in": "r²SCAN+U (U = 1.7 eV on Mn and 1 eV on Cr)", "starting_structure": "a calculated one from the Materials Project"}, "values": {"refractive_index_at_long_wavelengths": 1.78, "electronic_permittivity": 3.16, "refractive_index_at_589_nm": 1.83, "refractive_index_at_589_nm_by_polarisation": {"at 59° from a": 1.75, "at 46° from b": 1.82, "at 35° from a": 1.9}, "birefringence_at_long_wavelengths": 0.118, "birefringence_at_589_nm": 0.154, "abbe_number": 16, "onset_of_direct_absorption_at_1_per_μm_eV": 3.07, "onset_above_band_gap_eV": 0.02, "onset_of_direct_absorption_at_10_per_μm_eV": 3.13, "direct_absorption_at_589_nm_per_μm": 0, "efficiency_of_an_ideal_solar_cell_0.5_μm_thick_by_direct_absorption_percent": 3.7}, "ground_state": {"method": "r²SCAN+U", "program": "dft", "energy_above_hull_meV_per_atom": 51, "magnetic_order": "ferrimagnetic", "kind_of_order_is_decided_in_this_method": false}, "notes_on_the_results": {"notes": ["Every transition is moved up by 1.53 eV, which makes the least direct gap 3.07 eV, as in HSE06. The band gap in HSE06 is 3.05 eV, and without phonons nothing is absorbed between the two.", "The transition across r²SCAN+U's least direct gap, at a point near k = (0.1, 0.34, −0.58), is weak: its Kane energy 2|p|²/m is 0.05 eV, as a mean over polarisations. No transition at that point up to 3.0 eV higher has a mean Kane energy of 1 eV. But absorption is strong just above that gap, so the transition across the least direct gap doesn't describe the edge.", "Some polarisation reaches 1 per μm at 3.07 eV, and at 3.17 eV all of them do, a spread of 0.10 eV. The first polarisation lies at 42° from c and the last nearly perpendicular to the bc plane, 88° apart.", "Up to 10 eV, the mean ε₂, smoothed by 0.1 eV, has peaks of 0.86 at 3.2 eV, 1.1 at 4.5 eV and 1.8 at 7.0 eV.", "Sunlight (AM1.5G) offers 1.6 mA/cm² above the band gap of 3.05 eV, of which a film 500 nm thick on a mirror, with no reflection at its front, absorbs 1.5. With only the radiative loss of a perfect absorber with that gap, a film's efficiency would be 3.7%.", "The remaining notes are on the crystal's structure and ground state.", "The crystal's relaxation moved far from the starting structure.", "The magnetic order is undecided, since the lowest states are too close to rank with confidence."]}, "run_times": {"this_property": ["HSE06 single point with band energies (37 atoms, 3×3×3 k-mesh, bands at 11 k-points, spin-polarised): 3.7 min on 32 vCPUs (Intel Xeon).", "r²SCAN+U single point with independent-particle optics (37 atoms, 144 k-points, 271 bands, k·p interpolation between the k-points, spin-polarised): 11 min on 16 vCPUs (Intel Xeon).", "r²SCAN+U single point with independent-particle optics (37 atoms, 144 k-points, 1 k-point for the optics, 81 empty bands, spin-polarised): 7.0 min on 16 vCPUs (Intel Xeon).", "Together these used 6.8 vCPU-hours."]}}